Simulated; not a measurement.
{"fragment": "Al(N(CH3)2)2", "formula": "AlC4H12N2", "face": "Al₃Sc(111)", "about": "Part of a network of reactions for the thermal atomic layer deposition of Al3Sc on itself. The slab was cut from the crystal at rev-vdW-DF2's lattice (a = 4.094 Å), and is 7.3 Å thick, with its lowest 50% of atoms held and Al and Sc outermost. In rev-vdW-DF2 it had the lowest surface energy of 9 endings of 5 low-index faces that aren't polar, each in its smallest cell, at chemical potentials midway between those of the film's equilibria with its two neighbouring solids. In rev-vdW-DF2's tests of this slab with Cl, CO and an adatom, a finer k-mesh than the energies' moved an energy of adsorption by up to 0.03 eV (2.3%), a wider cell (where the site was the same) by 0.04 eV (2.8%), and more held layers by 0.11 eV (7.6%), where the percentages are of those energies' mean size.", "method": "Plane-wave PAW DFT. rev-vdW-DF2 made the structures and vibrations, from starts that learned potentials proposed, and r²SCAN+rVV10, optB88-vdW and RPBE are single points on those structures. optB88-vdW is close kin to rev-vdW-DF2, so their agreement shows little, and RPBE has no dispersion, so it binds large fragments too weakly. A star marks what is adsorbed. Each fragment is alone in its cell on a clean face, where a film that grows is crowded and rough. Energies are electronic, with no zero-point energy unless they say so. The slab is Al48Sc16, with its lowest 32 atoms held, in a cell of 1.16 nm² by 25 Å, with a dipole correction. Its k-mesh is 2×2 shifted for structures and 3×3 shifted for energies, which are extrapolated from a Gaussian smearing of 0.2 eV. Each energy had a search for lower electronic states. rev-vdW-DF2's also tested for a magnet, and the other methods have spin only where it found one. Free molecules and solids were relaxed in rev-vdW-DF2 too, in cells and meshes of their own, and each method has one cutoff for them and the slab. Atoms count as bonded within 1.22 times the sum of their covalent radii plus 0.1 Å, and hollows of different stacking aren't told apart. Wavenumbers are with the slab held still, so by the reduced mass the stretch of a bond to one of its atoms is too low, by up to about half where that atom is much the lighter.", "search": "The learned potential PET-MAD relaxed 112 starts, which were made by docking it at random sites. It then tried 96 changes to the lowest. Another learned potential relaxed 144 more starts. DFT relaxed 5 of the proposed structures.", "known_errors": ["Against 9 binding energies of H, O and small molecules on Ru, Rh and Ir, derived from measurements, the mean absolute error was 0.33 eV (29% of the mean size) in rev-vdW-DF2, 0.49 (43%) in r²SCAN+rVV10, 0.33 (29%) in optB88-vdW and 0.29 (25%) in RPBE. In rev-vdW-DF2, all of them were too strong. RPBE's error is mostly that of NH₃ and two alkanes, which it binds too weakly or not at all. In rev-vdW-DF2, 7 differences between them of over 0.2 eV (0.61 on average) were 25% off, and 100% had the right sign. So rev-vdW-DF2 missed our pass mark (0.2 eV and 25%, with differences under 50% off and 85% right in sign). Trends between faces are barely tested. No measured case had a halogen, a precursor or a large ligand, or was on Mo or a compound.", "In all 26 whole reactions that were checked against tabulated enthalpies (of metal halides, carbonyls and RuO₄), all four methods put the way from the gaseous precursor to the film too far uphill, by a mean 1.6 to 1.9 eV a molecule (47% to 57% of the mean size). Their spread doesn't show this error, and how it's shared among the steps is unknown.", "A random 75 early fragments were searched again, about three times as hard and from another seed. In rev-vdW-DF2 that found a state over 0.1 eV lower (3% of a mean formation energy) in 6 of them, by at most 0.8 eV. The larger ones among them had had about 50 to 65 starts on PET-MAD, where later ones have 112."], "formation_energy_eV": {"reaction": "Al(solid) + 4 CH4(g) + 2 NH3(g) → Al(N(CH3)2)2* + 5 H2(g)", "rev-vdW-DF2": 1.86, "r²SCAN+rVV10": 2.31, "optB88-vdW": 1.57, "RPBE": 3.76, "range": "2.19 eV, 92% of their mean size (0.74 eV without RPBE)", "signs": "agree"}, "in_rev-vdW-DF2": {"bonded": "Al to 2 Al and 1 Sc; N to 1 Sc", "bonds_to_the_slab_Å": {"Al1–Al(s)": [2.72, 2.73], "Al1–Sc(s)": [2.88], "N15–Sc(s)": [2.38]}, "own_bonds_Å": {"Al1–N6": 1.8, "C2–N6": 1.45, "N6–C7": 1.45, "Al1–N15": 1.9, "C11–N15": 1.48, "N15–C16": 1.48}, "bader_charge_e": -0.27, "bader_charges_e": {"Al1": 1.35, "C2": 0.36, "N6": -1.41, "C7": 0.35, "C11": 0.3, "N15": -1.39, "C16": 0.3}, "work_function_eV": {"clean": 4.43, "with_it": 3.92}, "d_band_centre_of_the_bonded_atoms_when_clean_eV": 1.95, "largest_move_of_a_slab_atom_Å": 0.24, "wavenumbers_cm-1": "18 49 63 72 93 109 152 164 182 188 210 214 246 261 264 290 350 374 425 528 635 902 972 1022 1047 1072 1076 1093 1119 1124 1153 1205 1251 1384 1390 1408 1410 1413 1416 1422 1425 1440 1444 1452 1464 2854 2861 2863 2867 2880 2891 2904 2911 2955 2974 2974 3022", "poses_and_their_eV_above_it_on_the_structures_mesh": [["Al to 2 Al and 1 Sc; N to 1 Sc", 0.0], ["Al to 2 Al and 1 Sc; N to 1 Sc", 0.02], ["Al to 3 Al and 1 Sc; N to 1 Al; N to 1 Sc", 0.02]], "structure_Å": "Al1 0.00 0.00 2.15; C2 -0.39 0.20 5.00; H3 -1.16 -0.38 5.55; H4 0.53 -0.40 4.97; H5 -0.18 1.11 5.59; N6 -0.84 0.53 3.66; C7 -2.05 1.32 3.69; H8 -1.90 2.27 4.25; H9 -2.38 1.59 2.68; H10 -2.88 0.78 4.18; C11 1.52 -2.29 3.05; H12 2.41 -2.90 2.84; H13 0.64 -2.84 2.67; H14 1.43 -2.21 4.15; N15 1.62 -0.96 2.42; C16 2.72 -0.23 3.06; H17 3.70 -0.72 2.86; H18 2.59 -0.19 4.16; H19 2.78 0.80 2.69; Sc(s) 1.69 -0.99 0.04; Al(s) -1.26 -1.04 -0.03; Al(s) 0.26 1.58 -0.04"}, "run_times": ["a search for a fragment's poses with the learned potential PET-MAD (83 atoms): 491 s on 16 vCPUs (AMD EPYC).", "relaxations with a learned potential, and not DFT (83 atoms): 33 s on one shared H100.", "rev-vdW-DF2 relaxation of a slab, 6 runs (64 to 83 atoms): 17 to 433 s each on 16 vCPUs (AMD EPYC, Intel Xeon).", "rev-vdW-DF2 single point on a slab, with a search for lower electronic states, 3 runs (64 to 83 atoms): 14 to 1,152 s each on 16 vCPUs (AMD EPYC, Intel Xeon).", "r²SCAN+rVV10 single point on a slab, with a search for lower electronic states, 2 runs (64 to 83 atoms): 59 to 74 s each on 16 vCPUs (AMD EPYC).", "optB88-vdW single point on a slab, with a search for lower electronic states, 2 runs (64 to 83 atoms): 23 to 96 s each on 16 vCPUs (AMD EPYC, Intel Xeon).", "RPBE single point on a slab, with a search for lower electronic states, 2 runs (64 to 83 atoms): 12 to 32 s each on 16 vCPUs (AMD EPYC, Intel Xeon).", "rev-vdW-DF2 force constants of an adsorbate by finite differences in the DFT code, 4 runs (83 atoms): 228 to 265 s each on 16 vCPUs (AMD EPYC)."]}